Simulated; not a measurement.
{"formula": "(NH4)4(HTeOF3)(HTeSO5F3)(SO4)", "space_group": "P1", "property": "band gap under pressure", "method": {"name": "r²SCAN+rVV10, from cells of slightly less and more volume with the shape and atoms relaxed, at 0 K", "program": "dft", "known_error": "In our tests of r²SCAN on nine mostly stiff crystals without moments, the gap's dE/d ln V was on average 1.0 eV from the measured one and its dE/dP 7 meV per GPa, though a soft crystal's error per GPa can be many times that."}, "notes": ["Its molecules, chains or layers are only weakly bound to one another, so the modulus, and any slope per GPa, is rough.", "The slopes leave out spin–orbit coupling, which can change them.", "The remaining notes are on the crystal's structure and ground state.", "In a crystal of molecules, the gap in r²SCAN+rVV10 was typically 35 to 45% narrower than by G₀W₀ in our tests.", "With spin–orbit coupling a gap in r²SCAN+rVV10 is usually too narrow, so it needn't be nearer the real one than the gap without."], "structure": {"cell": {"a": 6.918, "b": 7.445, "c": 8.442, "alpha": 78.51, "beta": 89.6, "gamma": 73.55}, "sites": [["N", "1a", 0, 0, 0], ["N", "1a", 0.0538, 0.9603, 0.4811], ["N", "1a", 0.5386, 0.5809, 0.5087], ["N", "1a", 0.6059, 0.5425, 0.0115], ["H", "1a", 0.0036, 0.0617, 0.5496], ["H", "1a", 0.1119, 0.8913, 0.0681], ["H", "1a", 0.078, 0.8241, 0.5486], ["H", "1a", 0.0526, 0.1148, 0.9521], ["H", "1a", 0.1369, 0.4602, 0.9724], ["H", "1a", 0.186, 0.9752, 0.4317], ["H", "1a", 0.4032, 0.574, 0.5564], ["H", "1a", 0.49, 0.6498, 0.9467], ["H", "1a", 0.5189, 0.7105, 0.4314], ["H", "1a", 0.5527, 0.431, 0.0685], ["H", "1a", 0.5905, 0.4674, 0.4527], ["H", "1a", 0.6421, 0.5673, 0.6011], ["H", "1a", 0.6707, 0.5934, 0.0952], ["H", "1a", 0.7112, 0.4995, 0.9295], ["H", "1a", 0.7852, 0.7782, 0.7432], ["H", "1a", 0.9441, -0.0481, 0.9095], ["H", "1a", 0.8855, 0.0399, 0.0762], ["H", "1a", 0.9456, 0.9833, 0.3897], ["Te", "1a", 0.1227, 0.466, 0.2585], ["Te", "1a", 0.4934, 0.0675, 0.7419], ["S", "1a", 0.033, 0.4314, 0.6906], ["S", "1a", 0.5543, 0.1201, 0.3209], ["O", "1a", -0.0082, 0.3098, 0.5862], ["O", "1a", 0.1476, 0.5583, 0.6062], ["O", "1a", 0.1508, 0.309, 0.8412], ["O", "1a", 0.1184, 0.5645, 0.0329], ["O", "1a", 0.427, 0.2765, 0.1879], ["O", "1a", 0.4381, 0.9871, 0.3868], ["O", "1a", 0.5992, 0.2126, 0.4515], ["O", "1a", 0.7394, 0.0252, 0.2515], ["O", "1a", 0.7663, 0.9143, 0.7502], ["O", "1a", 0.8388, 0.5513, 0.7401], ["F", "1a", -0.0028, 0.2805, 0.1959], ["F", "1a", 0.2142, 0.7033, 0.2568], ["F", "1a", 0.4136, 0.824, 0.7423], ["F", "1a", 0.4759, 0.9821, 0.9672], ["F", "1a", 0.6161, 0.2487, 0.8084], ["F", "1a", 0.8458, 0.6253, 0.2564]], "relaxed_in": "r²SCAN+rVV10", "starting_structure": "a calculated one from the Materials Project"}, "values": {"gap_slope_with_pressure_meV_per_GPa": 92.2, "gap_slope_with_log_volume_eV": -2.28, "least_direct_gap_slope_with_log_volume_eV": -2.35, "hydrostatic_bulk_modulus_GPa": 24.7}, "ground_state": {"method": "r²SCAN+rVV10", "program": "dft", "energy_above_hull_meV_per_atom": 0, "band_gap_eV": 5.07, "band_gap_with_spin_orbit_eV": 4.96, "magnetic_order": "none"}, "notes_on_the_results": {"notes": ["With 2% less and more volume (steps of 0.02 in ln V), and the shape and atoms relaxed, the pressure changes by +0.53 and −0.46 GPa, which is a bulk modulus of 24.7 GPa. Each 1% of volume changes a by 0.39%, b by 0.15% and c by 0.47%, and the angles too.", "The r²SCAN+rVV10 gap changes by +43 meV when squeezed and by −48 meV when stretched, so dE/d ln V is −2.28 eV and dE/dP is 92.2 meV per GPa.", "The least direct gap changes by +45 meV when squeezed and by −49 meV when stretched, so its dE/d ln V is −2.35 eV and its dE/dP is 95.2 meV per GPa."]}, "run_times": {"this_property": ["r²SCAN+rVV10 relaxation in a fixed cell, 11 runs (42 atoms, 112 k-points): from 69 s (1 step) to 5.0 min (9 steps) on 16 vCPUs (Intel Xeon), summing to 34 min.", "r²SCAN+rVV10 single point with band energies, 3 runs (42 atoms, bands at 51 k-points): from 22 s (24 k-points) to 28 s (36 k-points) on 16 vCPUs (Intel Xeon), summing to 72 s.", "Together these used 9.5 vCPU-hours."]}}